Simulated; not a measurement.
{"formula": "WRu2P", "space_group": "P4/mmm", "property": "relaxed structure and formation energy", "method": {"name": "r²SCAN", "program": "dft", "known_error": "On compounds other than oxides and halides in our tests, it missed measured formation enthalpies by 0.06 eV per atom and volumes by 1.6% on average. Its competing phases and elements may have used any of our builds. Put on one zero, their energies agreed within 0.13 meV per atom in nine of ten, but about one magnetic run in fifty ended in another state."}, "notes": ["A learned potential took the relaxation's first steps, and DFT finished it. No distortion of lower symmetry was looked for, except any that an order of spins or orbitals brings, so the crystal may be unstable against one.", "The values with spin–orbit coupling rest on a further run, with no atom moved. All the others leave it out.", "The hull is built from a list of measured and predicted phases of these elements, in the same method. Most of those were relaxed by a learned potential and then loosely by DFT, which in a few left the potential's cell as it was.", "In our tests the cohesive energies of 22 transition metals missed by 0.4 eV per atom on average, and a compound carries its elements' errors in proportion.", "The states at the Fermi level are averaged over about 0.1 eV.", "The formation energy is relative to bcc W, hcp Ru and black P (measured enthalpies usually start from red P or else from white P, which lies higher).", "Our list of phases has no other structure of this formula, so none was compared."], "values": {"formation_energy_eV_per_atom": -0.233, "energy_above_hull_meV_per_atom": 124, "cohesive_energy_eV_per_atom": 6.22, "band_gap_eV": 0.0, "states_at_fermi_level_per_eV_per_atom": 0.39, "unenhanced_sommerfeld_coefficient_mJ_per_K2_per_mol_of_atoms": 0.92, "density_g_per_cm3": 12.91, "volume_Å3_per_atom": 13.41, "magnetic_order": "none", "formation_energy_with_spin_orbit_eV_per_atom": -0.227, "band_gap_with_spin_orbit_eV": 0.0, "states_at_fermi_level_with_spin_orbit_per_eV_per_atom": 0.4, "dimensions_of_bonding": 3, "is_polar": false, "nearest_neighbours_Å": {"Ru–P": 2.45, "W–Ru": 2.79}, "neighbours": {"W": "8 Ru at 2.79 Å and 4 W at 2.82 Å [cuboctahedron]", "Ru": "4 P at 2.45 Å, 4 W at 2.79 Å and 5 Ru (4 at 2.82 and 1 at 2.84 Å)", "P": "8 Ru at 2.45 Å and 4 P at 2.82 Å"}, "lowest_mixture_of_other_formulas": [{"formula": "Ru3P2", "space_group": "P-3m1", "share_of_atoms": 0.625, "formation_energy_eV_per_atom": -0.557, "structure_is_from": "Alexandria"}, {"formula": "W", "share_of_atoms": 0.208}, {"formula": "WRu3", "space_group": "P6_3/mmc", "share_of_atoms": 0.167, "formation_energy_eV_per_atom": -0.051, "structure_is_from": "the Materials Project"}], "energy_above_that_mixture_meV_per_atom": 124}, "structure": {"cell": {"a": 2.82, "c": 6.742}, "sites": [["W", "1a", 0, 0, 0], ["Ru", "2h", 0.5, 0.5, 0.2896], ["P", "1b", 0, 0, 0.5]], "relaxed_in": "r²SCAN", "before_relaxation": {"source": "a calculated one from the Alexandria database", "space_group": "P4/mmm", "cell": {"a": 2.849, "c": 6.764}, "sites": [["W", "1a", 0, 0, 0], ["Ru", "2h", 0.5, 0.5, 0.2876], ["P", "1b", 0, 0, 0.5]]}}, "notes_on_the_results": {"notes": ["Through its 4 P, Ru shares a face with 1 Ru, edges with 8 Ru, and corners with 8 Ru (Ru–P–Ru 109 to 180°). That count leaves out W.", "No lower state came from starting with parallel or opposed spins."]}, "run_times": {"relaxation_and_ground_state": ["The learned potential PET-MAD, first guess at the structure, which DFT may not use (4 atoms): 10 s on 4 vCPUs (AMD EPYC).", "r²SCAN single point, 12 runs: from 4 s (4 atoms, 588 k-points, light settings) to 13 s (8 atoms, 300 k-points, spin-polarised, light settings) on 4 vCPUs (AMD EPYC), summing to 85 s.", "r²SCAN relaxation (4 atoms, 726 k-points, 5 steps): 8 s on 4 vCPUs (AMD EPYC).", "r²SCAN relaxation (4 atoms, 3,888 k-points, 5 steps): 11 s on 16 vCPUs (AMD EPYC).", "r²SCAN single point with band energies (4 atoms, 784 k-points, bands at 355 k-points): 9 s on 4 vCPUs (AMD EPYC).", "r²SCAN single point with density of states (4 atoms, 3,600 k-points): 16 s on 4 vCPUs (AMD EPYC).", "r²SCAN+SOC single point with density of states (4 atoms, 3,600 k-points): 16 s on 16 vCPUs (AMD EPYC).", "Together these used 16 vCPU-minutes."]}}